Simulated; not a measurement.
{"formula": "CsNaF3", "space_group": "C2/m", "property": "relaxed structure and formation energy", "method": {"name": "r²SCAN", "program": "dft", "known_error": "On oxides and halides in our tests, it missed measured formation enthalpies by 0.07 eV per atom and volumes by 1% on average. Its competing phases and elements may have used any of our builds. Put on one zero, their energies agreed within 0.13 meV per atom in nine of ten, but about one magnetic run in fifty ended in another state."}, "notes": ["A learned potential took the relaxation's first steps, and DFT finished it. No distortion of lower symmetry was looked for, except any that an order of spins or orbitals brings, so the crystal may be unstable against one.", "The hull is built from a list of measured and predicted phases of these elements, in the same method. Most of those were relaxed by a learned potential and then loosely by DFT, which in a few left the potential's cell as it was.", "A label such as F1 counts that element's sites, in the structure's order.", "The formation energy is relative to bcc Cs, bcc Na and F₂ molecules.", "DFT overbinds the F₃⁻ ion. In our test of the free ion, F⁻ and F₂ bind by 1.03 eV in CCSD(T), but by 1.76 in r²SCAN and 1.24 in HSE06. So a crystal that holds it can seem more stable than it is, by about that difference for each ion. In our tests on three salts of Br₃⁻ and I₃⁻, which are measured from the solid halogens, r²SCAN and HSE06 differed by under 0.1 eV, against 0.6 to 0.7 for those of F₃⁻."], "caution": "Some of these results are doubtful; see the notes after them.", "values": {"formation_energy_eV_per_atom": -2.336, "energy_above_hull_meV_per_atom": 74, "cohesive_energy_eV_per_atom": 3.22, "band_gap_eV": 1.07, "gap_is_direct": false, "least_direct_gap_eV": 1.11, "density_g_per_cm3": 3.65, "volume_Å3_per_atom": 19.39, "magnetic_order": "none", "dimensions_of_bonding": 3, "is_polar": false, "nearest_neighbours_Å": {"F–F": 1.72, "Na–F": 2.21, "Cs–F": 2.94}, "neighbours": {"Cs": "9 F at 2.94 to 3.24 Å", "Na": "5 F at 2.21 to 2.35 Å [NaF₅ trigonal bipyramid; 1 more F at 2.93 Å]", "F1": "2 F at 1.72 Å (180° apart) and 4 Cs at 3.24 Å", "F2": "2 Na at 2.24 Å (180° apart) and 4 Cs at 2.99 Å", "F3": "1 F at 1.72 Å, 1 Na at 2.35 Å and 3 Cs (1 at 3.04 and 2 at 3.10 Å)", "F4": "3 Na (1 at 2.21 and 2 at 2.29 Å) and 2 Cs at 2.94 and 2.97 Å"}, "shortest_distances_of_other_pairs_Å": {"Na–Na": 3.21, "Cs–Na": 3.69, "Cs–Cs": 3.86}, "lowest_mixture_of_other_formulas": [{"formula": "CsF2", "space_group": "I4/mmm", "share_of_atoms": 0.6, "formation_energy_eV_per_atom": -2.049, "structure_is_from": "Alexandria"}, {"formula": "NaF", "space_group": "Fm-3m", "share_of_atoms": 0.4, "formation_energy_eV_per_atom": -2.951, "structure_is_from": "the Materials Project"}], "energy_above_that_mixture_meV_per_atom": 74}, "structure": {"cell": {"a": 12.49, "b": 4.569, "c": 7.278, "beta": 110.96}, "sites": [["Cs", "4i", 0.4078, 0, 0.223], ["Na", "4i", 0.1549, 0, 0.4124], ["F", "2a", 0, 0, 0], ["F", "2c", 0, 0, 0.5], ["F", "4i", 0.1478, 0, 0.0857], ["F", "4i", 0.3422, 0, 0.577]], "relaxed_in": "r²SCAN", "before_relaxation": {"source": "a calculated one from the Alexandria database", "space_group": "C2/m", "cell": {"a": 12.559, "b": 4.637, "c": 7.441, "beta": 110.67}, "sites": [["Cs", "4i", 0.4076, 0, 0.2273], ["Na", "4i", 0.155, 0, 0.408], ["F", "2a", 0, 0, 0], ["F", "2c", 0, 0, 0.5], ["F", "4i", 0.1491, 0, 0.0794], ["F", "4i", 0.3424, 0, 0.5798]]}}, "notes_on_the_results": {"notes": ["Through its 5 F, Na shares edges with 2 Na, and corners with 3 Na (Na–F–Na 176 to 180°). That count leaves out Cs.", "Learned potentials relaxed some other structures of this formula and put them higher, and DFT didn't calculate them, so one may still be lower. The nearest is in space group Pnma, and is estimated to lie about 50 meV per atom higher.", "The relaxed crystal is itself among the listed phases, one from Alexandria.", "No moments survive from a start with parallel spins.", "The band gap is indirect, from Γ to the zone-boundary point k = (1, 0, −0.5). The least direct gap lies at the zone-boundary point k = (0, 0, 0.5). Here k is in the reciprocal axes of the conventional cell.", "At its size, the gap in r²SCAN is typically 20 to 40% too narrow, by our tests, and can be under half the real one."]}, "run_times": {"relaxation_and_ground_state": ["The learned potential PET-MAD, first guess at the structure, which DFT may not use (10 atoms): 15 s on 4 vCPUs (AMD EPYC).", "r²SCAN single point, 2 runs (10 atoms): 11 s (50 k-points, spin-polarised) and 16 s (200 k-points) on 4 vCPUs (Intel Xeon).", "r²SCAN relaxation (10 atoms, 108 k-points, 6 steps): 6 s on 16 vCPUs (AMD EPYC).", "r²SCAN single point with band energies, 2 runs (10 atoms, 50 k-points): 10 s (bands at 49 k-points) and 14 s (bands at 87 k-points) on 4 vCPUs (Intel Xeon).", "Together these used 6.0 vCPU-minutes."]}}